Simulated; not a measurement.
{"formula": "Mn5Si", "space_group": "Amm2", "property": "magnetic ordering temperature, exchange couplings and magnons", "method": {"name": "r²SCAN linear response, with a classical Monte Carlo", "program": "The DFT code and UppASD 6.0.2"}, "notes": ["The spins are turned slightly, with all the electrons free to relax, and the energy is mapped on E = −Σ J e·e over pairs of unit vectors, so a positive J favours parallel spins.", "The model leaves out anisotropy, which can hold a collinear order against a small gain.", "The Curie–Weiss temperature is much rougher than an ordering temperature, and can have the wrong sign where couplings compete.", "A coupling's neighbours are the number of such pairs that an atom of its first site has, on average.", "An element's sites are numbered as they come in the structure.", "The remaining notes are on the crystal's structure and ground state.", "r²SCAN can give a metal moments that are too large, or that the real one lacks, and can choose the wrong order.", "r²SCAN's large moments on Mn made several metals' volumes over 5% too large in our tests."], "caution": "Some of these results are doubtful; see the notes after them.", "values": {"curie_temperature_K": null, "mean_field_temperature_K": null, "curie_weiss_temperature_K": -2250, "model_keeps_the_order": false, "magnon_bandwidth_meV": null, "mean_spins_with_what_they_induce_μB": {"Mn5": 3.14, "Mn4": 3.63, "Mn3": 3.08, "Mn2": 3.09, "Mn1": 3.6}, "chief_couplings": [{"pair": "Mn3–Mn1", "distance_Å": 2.58, "neighbours": 2, "spins": "opposed", "J_meV": -0.5}, {"pair": "Mn4–Mn3", "distance_Å": 2.58, "neighbours": 2, "spins": "opposed", "J_meV": -9.4}, {"pair": "Mn3–Mn2", "distance_Å": 2.62, "neighbours": 2, "spins": "parallel", "J_meV": 21.6}, {"pair": "Mn3–Mn2", "distance_Å": 3.61, "neighbours": 1, "spins": "parallel", "J_meV": 39.5}, {"pair": "Mn3–Mn2", "distance_Å": 4.64, "neighbours": 4, "spins": "parallel", "J_meV": -25.2}, {"pair": "Mn5–Mn3", "distance_Å": 2.64, "neighbours": 2, "spins": "parallel", "J_meV": 28.4}, {"pair": "Mn5–Mn4", "distance_Å": 2.66, "neighbours": 2, "spins": "opposed", "J_meV": -26.2}, {"pair": "Mn5–Mn1", "distance_Å": 2.67, "neighbours": 2, "spins": "opposed", "J_meV": -40.8}, {"pair": "Mn5–Mn2", "distance_Å": 2.71, "neighbours": 4, "spins": "parallel", "J_meV": -72.7}, {"pair": "Mn4–Mn1", "distance_Å": 2.71, "neighbours": 4, "spins": "parallel", "J_meV": -176.0}, {"pair": "Mn4–Mn4", "distance_Å": 3.83, "neighbours": 4, "spins": "parallel", "J_meV": -41.8}, {"pair": "Mn4–Mn4", "distance_Å": 5.42, "neighbours": 4, "spins": "parallel", "J_meV": 78.6}, {"pair": "Mn1–Mn1", "distance_Å": 3.83, "neighbours": 4, "spins": "parallel", "J_meV": -45.9}, {"pair": "Mn1–Mn1", "distance_Å": 5.42, "neighbours": 4, "spins": "parallel", "J_meV": 75.1}]}, "structure": {"cell": {"a": 3.826, "b": 3.836, "c": 10.795}, "sites": [["Mn", "2a", 0, 0, 0], ["Mn", "2a", 0, 0, 0.3249], ["Mn", "2a", 0, 0, 0.6593], ["Mn", "2b", 0.5, 0, 0.499], ["Mn", "2b", 0.5, 0, 0.8277], ["Si", "2b", 0.5, 0, 0.1721]], "relaxed_in": "r²SCAN", "starting_structure": "a calculated one from the Alexandria database"}, "ground_state": {"method": "r²SCAN", "program": "dft", "energy_above_hull_meV_per_atom": 44, "magnetic_order": "ferrimagnetic"}, "notes_on_the_results": {"notes": ["In this calculation it is a metal.", "All of one atom's couplings add up to: Mn5 −20.6, Mn4 −287, Mn3 +126, Mn2 −81.7, Mn1 −356 meV. In such a sum each counts as positive where it favours this order. The model fades them out between 12 and 24 Å, and each sum is of the faded ones, though the chief couplings are given whole. Couplings that aren't listed change these sums markedly. In the model, parallel spins lie 210 meV per spin above this order, with the structure held.", "Cooled in UppASD, the model ends in a spiral or canted state, 340 meV per spin below this order. In that state the Mn4–Mn1 pairs at 2.71 Å that are parallel in this order have a mean cosine of −1.00, and the Mn5–Mn2 pairs at 2.71 Å that are parallel in this order have a mean cosine of −0.98.", "In a classical Monte Carlo (UppASD) the cooled state orders at 1890 K, against 3260 K in mean field. Since that state isn't the collinear order that was calculated, neither of its temperatures is given as a value. Couplings from small turns may not hold so far from the calculated order, so they suggest only that turning some spins would lower it. In a ferrimagnet the Curie–Weiss temperature describes only the susceptibility far above the transition, and says little about the transition itself.", "The response is on a k-mesh of 1,078 points, with a smearing of 0.1 eV.", "A metal's distant couplings converge slowly. In our test on 142 metals of up to 16 atoms, by the force theorem, a k-mesh 1.5 times as fine, with the couplings faded out by 36 Å, changed the mean-field temperature by a median 1%. It changed those stiffnesses and magnon speeds that we would give as values by a median 3%, and one in ten by over 14%, and it reversed the order's stability against small turns in 9 of the metals.", "The remaining notes are on the crystal's structure and ground state.", "The crystal's relaxation moved far from the starting structure.", "The crystal's relaxation began in space group P-62m with 6 atoms in the primitive cell, and didn't keep that symmetry."]}, "run_times": {"this_property": ["r²SCAN single point (6 atoms, 200 k-points, spin-polarised, light settings): 10 s on 4 vCPUs (AMD EPYC).", "r²SCAN single point with exchange couplings (6 atoms, 1,078 k-points, spin-polarised): 37 min on 16 vCPUs (Intel Xeon).", "UppASD, classical Heisenberg Monte Carlo temperature scan with the model's ground state (5 spins and 9,130 couplings per cell, supercells of some thousands of spins): 23 min on 4 vCPUs (AMD EPYC).", "Together these used 11 vCPU-hours."]}}